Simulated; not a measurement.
{"material": "a (100) superlattice of rutile TiO₂ and SiO₂, with 7 and 1 planes of cations in turn, stress-free", "wanted": "its permittivity, soft modes and gap, as a capacitor's dielectric", "series": ["a (100) superlattice of rutile TiO₂ and another oxide, with 7 and 1 planes of cations in turn, stress-free: that oxide changes", "a (hkl) superlattice of rutile TiO₂ and SiO₂, with 7 and 1 planes of cations in turn, stress-free: the layers' plane changes", "a (100) superlattice of rutile TiO₂ and SiO₂, stress-free: the number of planes of each changes"], "method": "Plane-wave PAW DFT in VASP 6.6.1 (a patched build, r10), at 0 K and without spin, in a neutral periodic cell, Ti₁₄Si₂O₃₂. It has a cutoff of 600 eV, mostly the GW potentials, a correction for Pulay stress, and 24 k-points, moved a quarter of a step off Γ. The learned potential PET-MAD searched for distortions from 34 shaken starts, and PBEsol relaxed its lowest minimum. Each functional relaxed the atoms and the lattice itself, and went on downhill wherever a vibration at Γ was unstable, alone or with a strain, whose stiffness was taken from the learned potential. So only distortions with this cell's period were tried. Force constants are by central differences: along all 141 directions in PBEsol, and along the soft and polar ones (23 in r²SCAN+rVV10 and 27 in the LDA) in the others, with PBEsol's between the rest. Optical permittivities and Born charges are by perturbation theory, which VASP doesn't have for meta-GGAs. So each permittivity that is labelled r²SCAN+rVV10 has that functional's structure and forces, but PBEsol's optical part and Born charges on that structure. For fields of 1 MV/cm, the atoms are relaxed at fixed strain under the field's forces on their zero-field Born charges, with the symmetry that the field leaves. Gaps are on a finer mesh through Γ. A hybrid's is for the r²SCAN+rVV10 structure, as PBEsol's gap there plus the hybrid's change from it on a coarse mesh. The dielectric-dependent hybrid is PBE0 with its share of exact exchange set to 1 over PBEsol's mean optical permittivity there.", "definitions": "Permittivities are relative and at fixed strain, for one domain with classical ions at 0 K, and have no part from moving walls, hopping defects or carriers. a, b and c are the conventional axes of the ideal rutile structure, as this cell deforms them. Where it shears them, values along a, b and c are along the three perpendicular directions that lie nearest to them. A mean is a third of the trace. A numerical range is for every force constant being 0.1 eV/Å² stiffer or softer, and a permittivity is given as over a value where a direction that carries a dipole is too flat to resolve. The permittivity between two fields is the change in electric displacement over the change in field, each applied to the relaxed cell. An axis's soft mode is the lowest transverse vibration that gives at least a tenth of the ions' permittivity along it, or else the one that gives most. Where several give about a tenth, a slight change in the forces can change which that is. A negative frequency is an imaginary one. A polar distortion is one that allows a polarisation which the ions on their ideal sites wouldn't, and may be only a dopant's off-centring. Shifts are from the nearest ideal sites, less the anions' mean shift. Their polarisation has no part from the electrons, and includes that of the atoms that move around a dopant or vacancy, which isn't ferroelectricity. Space groups hold within 0.012 Å, and coordinations are Hoppe's effective ones. A cell's framework is the bonds of the cations on Ti's sites, up to 1.3 times each one's mean length. The cell counts as its phase while it keeps most of the ideal framework's bonds, gains few others, and keeps roughly its shape, so it may be tilted, distorted, or rebuilt around a dopant.", "known_errors": ["Against measurements, where the first method is judged by marks that were set beforehand. In these checks alone, a cell with any polar distortion counts as having a 1/ε of 0, since none of the measured crystals is ferroelectric.", "1/ε of rutile, anatase, SnO₂ and GeO₂ at room temperature, in r²SCAN+rVV10, PBEsol and the LDA: 7 values are off by a mean 27%, 31% and 21%, or with signs −23%, −31% and −19% (mark 20%). That misses.", "1/ε of rutile, titanates and BaZrO₃ under 50 K, in r²SCAN+rVV10, PBEsol and the LDA: 6 values are off by a mean 32%, 49% and 31%, or with signs −27%, −49% and −2.7% (mark 20%). That misses.", "1/ε between undoped oxides or their axes, in r²SCAN+rVV10, PBEsol and the LDA: 20 changes are off by 23%, 24% and 26% of their mean size (mark 50%); the sign is right in 20, 20 and 20 of 20 (mark 80%). That passes. Scored again afterwards, with each polar cell's own permittivity: 20 changes are off by 24%, 26% and 26% of their mean size; the sign is right in 20, 19 and 20 of 20.", "SrTiO₃'s permittivity between ±1 MV/cm at room temperature, from a fit that is probably extrapolated, and which of two directions in rutile a field lowers more, in r²SCAN+rVV10, PBEsol and the LDA: 1 value is off by 39%, 54% and 17%, or with signs 39%, 54% and 17% (mark 30%); the sign is right in 1, 1 and 1 of 1 (mark 100%). That misses.", "Undoped oxides' soft modes at room temperature, in r²SCAN+rVV10, PBEsol and the LDA: 11 values are off by a mean 17%, 27% and 15%, or with signs −14%, −27% and −9% (mark 15%). That misses.", "Undoped oxides' lattice constants at room temperature, in r²SCAN+rVV10, PBEsol and the LDA: 12 values are off by a mean 0.2%, 0.3% and 1.2%, or with signs −0.2%, −0.3% and −1.2% (mark 0.5%). That passes.", "Undoped oxides' optical permittivity, which for the first method is PBEsol's on its structure, in r²SCAN+rVV10, PBEsol and the LDA: 7 values are off by a mean 15%, 16% and 15%, or with signs 15%, 16% and 15% (mark 10%). That misses.", "Undoped oxides' gaps, mostly optical ones, in HSE06, the dielectric-dependent hybrid, r²SCAN+rVV10, PBEsol and the LDA: 18 values are off by a mean 8%, 6%, 29%, 42% and 40%, or with signs −2.6%, 3.0%, −29%, −42% and −40% (mark 10%); 11 changes are off by 38%, 20%, 38%, 48% and 43% of their mean size (mark 50%); the sign is right in 10, 11, 10, 9 and 10 of 11 (mark 80%). That passes.", "No superlattice has a check against measurements.", "Undoped rutile TiO₂ is much too soft here. Its permittivity in r²SCAN+rVV10 is about 270 along a and 440 along c, against a measured 90 and 167 at room temperature, and 115 and 251 at 4 K (Samara and Peercy). So it probably turns polar too readily with strain or dopants. In PBEsol even the stress-free crystal distorts, by its vibration at (½, ½, ¼), which the real one doesn't.", "A ferroelectric cell's permittivity is that of one frozen domain. So a dopant or strain that makes it more polar can lower it here, and yet raise it at room temperature, by bringing the Curie point nearer. No such permittivity has a check against measurements.", "A finer k-mesh moved a soft mode's force constant by up to 0.1 eV/Å² in rutile, anatase and SrTiO₃, which is about 3% of a permittivity of 100, and 30% of one of 1,000. Equivalent axes can differ by as much. Four cases were repeated whole on finer meshes, which moved their gaps by under 1%.", "In the first 63 repeats in Quantum ESPRESSO, with other potentials, PBEsol's 1/ε differed by a median 3%. Soft crystals differed more: KTaO₃'s permittivity was about 330 here and 2,500 there, and BaO's 109 and 75.", "The learned potential slightly favours polar forms. Of the first 135 cells that were searched again from another seed, two ended lower, by 1 and 4 meV per formula unit. "], "static_permittivity_normal_to_the_layers": {"r²SCAN+rVV10": 78.2, "PBEsol": 84.2, "LDA": 68.6}, "static_permittivity_along_a_b_c": {"r²SCAN+rVV10": [78.3, 88.5, 199], "PBEsol": [84.3, 102, 336], "LDA": [68.7, 79.2, 186]}, "mean_static_permittivity": {"r²SCAN+rVV10": 122, "PBEsol": 174, "LDA": 111}, "principal_static_permittivities": {"r²SCAN+rVV10": [64.1, 103, 199], "PBEsol": [70.6, 115, 336], "LDA": [59.3, 88.6, 186]}, "optical_permittivity_along_a_b_c": {"PBEsol on the r²SCAN+rVV10 structure": [6.71, 6.72, 8.31], "PBEsol": [6.66, 6.67, 8.3], "LDA": [6.74, 6.76, 8.32]}, "normal to the layers": {"static_permittivity's_numerical_range": {"r²SCAN+rVV10": [76.2, 80.4], "PBEsol": [81.7, 86.9], "LDA": [67.1, 70.1]}, "permittivity_between_fields_of_±1_MV_per_cm": {"r²SCAN+rVV10": 77.6, "PBEsol": 83.3, "LDA": 68.1}, "polarisation_gained_in_each_field_uC_per_cm2": {"r²SCAN+rVV10": [6.78, 6.78], "PBEsol": [7.29, 7.29], "LDA": [5.94, 5.94]}, "energy_stored_in_each_field_J_per_cm3": {"r²SCAN+rVV10": [3.36, 3.36], "PBEsol": [3.61, 3.61], "LDA": [2.95, 2.95]}}, "soft_mode_along_a_b_c_per_cm": {"r²SCAN+rVV10": [125, 170, 141], "PBEsol": [119, 140, 67], "LDA": [199, 175, 142]}, "its_share_of_the_ions'_permittivity": {"r²SCAN+rVV10": [0.16, 0.73, 0.59], "PBEsol": [0.22, 0.19, 0.11], "LDA": [0.31, 0.34, 0.61]}, "the_cell's_lowest_and_highest_optical_vibration_per_cm": {"PBEsol": [66, 852]}, "gap_eV": {"r²SCAN+rVV10": 2.04, "PBEsol": 1.67, "LDA": 1.65, "HSE06": 3.26, "dielectric-dependent hybrid": 2.94}, "dielectric-dependent_hybrid's_share_of_exact_exchange": 0.138, "space_group": {"r²SCAN+rVV10": "P2/m", "PBEsol": "P2/m", "LDA": "P2/m"}, "a_b_c_A": {"r²SCAN+rVV10": [4.558, 4.521, 2.916], "PBEsol": [4.566, 4.534, 2.907], "LDA": [4.528, 4.492, 2.887]}, "angles_deg": {"r²SCAN+rVV10": [90.0, 90.0, 89.6], "PBEsol": [90.0, 90.0, 89.7], "LDA": [90.0, 90.0, 89.7]}, "volume_per_formula_unit_A3": {"r²SCAN+rVV10": 30.04, "PBEsol": 30.08, "LDA": 29.36}, "mean_polar_shift_of_Ti_along_a_b_c_A": {"r²SCAN+rVV10": [0.0, 0.0, 0.0], "PBEsol": [0.0, 0.0, 0.0], "LDA": [0.0, 0.0, 0.0]}, "what_explains_them_in_r²SCAN+rVV10": {"by_element": {"Ti": {"mean_bond_A": 1.947, "shortest_bond_A": 1.9, "coordination": 5.9, "largest_shift_A": 0.16, "mean_PBEsol_born_charge_along_a_b_c_e": [5.7, 5.76, 7.63]}, "Si": {"mean_bond_A": 1.818, "shortest_bond_A": 1.753, "coordination": 5.8, "largest_shift_A": 0.0, "mean_PBEsol_born_charge_along_a_b_c_e": [6.28, 5.31, 4.27]}, "O": {"largest_shift_A": 0.21, "mean_PBEsol_born_charge_along_a_b_c_e": [-2.89, -2.85, -3.6]}}, "framework's_bonds": {"ideal": 96, "lost": 0, "new": 0}, "valence_edge": {"over_the_mean_potential_at_the_oxygen_cores_eV": 122.97, "elements'_shares": {"O": 0.99}}, "conduction_edge": {"over_the_mean_potential_at_the_oxygen_cores_eV": 125.02, "elements'_shares": {"Ti": 0.94, "O": 0.05}}}, "changes": {"from": "rutile TiO₂, stress-free", "1000 over the mean static permittivity": {"r²SCAN+rVV10": 5.1, "PBEsol": 3.6, "LDA": 4.9, "methods_agree_on_the_sign": "yes"}, "the gap, in eV": {"r²SCAN+rVV10": -0.17, "PBEsol": -0.2, "LDA": -0.19, "HSE06": -0.14, "dielectric-dependent hybrid": -0.06, "methods_agree_on_the_sign": "yes"}}, "r²SCAN+rVV10_structure": {"cell_A": [[0.014, 4.52, 0.0], [0.0, 0.0, 5.832], [18.231, 0.056, 0.0]], "fractional_positions": {"Ti": "0.0002 0.0000 0.9910; 0.5023 0.2500 0.1200; 0.0002 0.5000 0.9910; 0.5023 0.7500 0.1200; 0.0012 0.0000 0.2470; 0.5000 0.2500 0.3750; 0.0012 0.5000 0.2470; 0.5000 0.7500 0.3750; 0.9988 0.0000 0.5030; 0.4977 0.2500 0.6300; 0.9988 0.5000 0.5030; 0.4977 0.7500 0.6300; 0.9998 0.0000 0.7590; 0.9998 0.5000 0.7590", "Si": "0.5000 0.2500 0.8750; 0.5000 0.7500 0.8750", "O": "0.3131 0.0000 0.0708; 0.7127 0.0000 0.1680; 0.8198 0.2500 0.0409; 0.2111 0.2500 0.1990; 0.3131 0.5000 0.0708; 0.7127 0.5000 0.1680; 0.8198 0.7500 0.0409; 0.2111 0.7500 0.1990; 0.2984 0.0000 0.3267; 0.7016 0.0000 0.4233; 0.8001 0.2500 0.2955; 0.1999 0.2500 0.4545; 0.2984 0.5000 0.3267; 0.7016 0.5000 0.4233; 0.8001 0.7500 0.2955; 0.1999 0.7500 0.4545; 0.2873 0.0000 0.5820; 0.6869 0.0000 0.6792; 0.7889 0.2500 0.5510; 0.1802 0.2500 0.7091; 0.2873 0.5000 0.5820; 0.6869 0.5000 0.6792; 0.7889 0.7500 0.5510; 0.1802 0.7500 0.7091; 0.3189 0.0000 0.8301; 0.6811 0.0000 0.9199; 0.7814 0.2500 0.8084; 0.2186 0.2500 0.9416; 0.3189 0.5000 0.8301; 0.6811 0.5000 0.9199; 0.7814 0.7500 0.8084; 0.2186 0.7500 0.9416"}}, "run_times": ["a search with the learned potential PET-MAD (48 atoms): 132 s on 16 vCPUs (AMD EPYC).", "PBEsol relaxation in VASP, 3 runs (48 atoms): 912 to 1,487 s each on 32 vCPUs (AMD EPYC).", "PBEsol forces on displaced atoms in VASP, 13 runs (48 atoms): 1,003 to 3,014 s each on 32 vCPUs (AMD EPYC, Intel Xeon).", "r²SCAN+rVV10 relaxation in VASP (48 atoms): 3,593 s on 32 vCPUs (AMD EPYC).", "PBEsol permittivity and Born charges by perturbation theory in VASP, 2 runs (48 atoms): 5,784 to 9,220 s each on 32 vCPUs (AMD EPYC, Intel Xeon).", "r²SCAN+rVV10 forces on displaced atoms in VASP, 9 runs (48 atoms): 1,244 to 3,339 s each on 32 vCPUs (AMD EPYC, Intel Xeon).", "r²SCAN+rVV10 relaxation under constant forces in VASP (48 atoms): 3,997 s on 32 vCPUs (AMD EPYC).", "r²SCAN+rVV10 levels on a fine mesh in VASP (48 atoms): 1,152 s on 32 vCPUs (Intel Xeon).", "PBEsol relaxation under constant forces in VASP (48 atoms): 1,454 s on 32 vCPUs (AMD EPYC).", "PBEsol levels on a fine mesh in VASP, 2 runs (48 atoms): 641 to 643 s each on 32 vCPUs (AMD EPYC).", "LDA relaxation in VASP (48 atoms): 1,302 s on 32 vCPUs (AMD EPYC).", "LDA forces on displaced atoms in VASP, 6 runs (48 atoms): 900 to 2,098 s each on 32 vCPUs (AMD EPYC, Intel Xeon).", "LDA permittivity and Born charges by perturbation theory in VASP (48 atoms): 6,013 s on 32 vCPUs (AMD EPYC).", "LDA relaxation under constant forces in VASP (48 atoms): 1,046 s on 32 vCPUs (AMD EPYC).", "LDA levels on a fine mesh in VASP (48 atoms): 632 s on 32 vCPUs (AMD EPYC).", "HSE06 single point in VASP (48 atoms): 2,611 s on 32 vCPUs (Intel Xeon).", "dielectric-dependent hybrid single point in VASP (48 atoms): 2,842 s on 32 vCPUs (AMD EPYC)."]}